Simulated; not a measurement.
{"formula": "MgGa2SnAs4", "space_group": "I-42m", "property": "point defect", "of": {"defect": "Cr on Sn's site"}, "method": {"name": "HSE06 supercell at one k-point, with the atoms held where r²SCAN+rVV10 left them after a search in PBEsol, and corrected for its size", "program": "VASP 6.6.1, with our DFT code for the band gap and the permittivities, our DFT code for the step to the valence-band top, and pydefect 0.10.1 for the correction", "known_error": "Twelve levels of V to Ni in five semiconductors, none an oxide or halide, lay 0.2 eV too near the valence band on average and up to 0.75. Any check of this hybrid's levels against measurement, here or in the notes, used r²SCAN's step from the supercell's highest filled level to the valence-band top. None was repeated with the hybrid's own step, which is used here. That step is calculated in our DFT code, and is taken to be the same in VASP."}, "notes": ["Charges from +2 to −4 were calculated, in a supercell of 48 atoms whose images lie 10.9 Å apart. There, at one mean-value k-point, away from Γ, VASP relaxed 35 defect structures with PBEsol, and then, with r²SCAN+rVV10, the best at each charge that the defect held. A relaxation stops, often at its first step in the second functional, once it is predicted to gain under 4 meV more in the first or 8 meV in the second, and that gain is counted. One that runs out of steps may have up to 50 meV left. The size correction (after Kumagai and Oba) uses a static permittivity of 13.2 to 13.4 by axis.", "Where Cr has a partly filled d or f shell, its levels are less sure, since its structures and spins come from semilocal functionals, and a hybrid too can misplace such a shell.", "Only the nearest neighbours are listed, so longer bonds may be left out.", "The remaining notes are on the crystal's structure and ground state.", "With spin–orbit coupling a gap in r²SCAN+rVV10 is usually too narrow, so it needn't be nearer the real one than the gap without."], "caution": "The crystal's structure or ground state is in some doubt; see the notes after the results.", "values": {"host_band_gap_eV": 1.17, "stable_charges": [0, -1], "transition_levels": [{"charges": "0/-1", "above_valence_band_eV": 0.32, "below_conduction_band_eV": 0.84}]}, "structure": {"cell": {"a": 5.819, "c": 11.735}, "sites": [["Mg", "2a", 0, 0, 0], ["Ga", "4d", 0, 0.5, 0.25], ["Sn", "2b", 0, 0, 0.5], ["As", "8i", 0.2471, 0.2471, 0.1333]], "relaxed_in": "r²SCAN+rVV10", "starting_structure": "a calculated one from the Alexandria database"}, "ground_state": {"method": "r²SCAN+rVV10", "program": "our DFT code", "energy_above_hull_meV_per_atom": 24, "magnetic_order": "none"}, "notes_on_the_results": {"notes": ["VASP then ran HSE06 on seven of the defect's structures and on the perfect cell, with the atoms held. Those are the states that were stable in r²SCAN or might become so, with any other spin that lay lowest in PBEsol but that neither of the two could hold, and the hybrid hasn't tested any other charge. The valence-band top is the perfect cell's highest level, moved by HSE06's own step from its k-point to the true top, and the gap of 1.2 eV is HSE06's by our DFT code. These values leave out spin–orbit coupling, which narrows the ground state's gap by 0.10 eV. The step from the perfect cell's highest filled level to the valence-band top is 0.43 eV, by two HSE06 runs in our DFT code on r²SCAN+rVV10's structures: the perfect supercell at its one k-point, and the crystal's own cell on a k-mesh. Having only one k-point shifts that level, usually downwards through the exact exchange, and counting the step from it cancels that error.", "As the Fermi level rises through the gap, the defect's charge goes from 0 to −1. (0/−1) lies 0.32 eV above the valence-band top and 0.84 eV below the conduction-band bottom. No positive state was found to be stable in the gap.", "Counting from the valence-band top, the study from r²SCAN+rVV10's energies, in the same gap, has (0/−1) at 0.52 eV.", "At a charge of 0, with two unpaired electrons and 79% of the atoms' spin on one Cr, it has 4 As at 2.42 Å, where Sn had 4 As at 2.60 Å. At a charge of −1, with three unpaired electrons and 85% of the atoms' spin on one Cr, it has 4 As at 2.46 Å, where Sn had 4 As at 2.60 Å.", "In HSE06 some of the charge is in a band at a charge of +2, +1, −3 and −4, so those are left out.", "The remaining notes are on the crystal's structure and ground state.", "At its size, the gap in r²SCAN+rVV10 is typically 20 to 40% too narrow, by our tests, and can be under half the real one."]}, "run_times": {"this_property": ["Our DFT code, r²SCAN single point, 2 runs (8 atoms): 5 s (75 k-points) and 13 s (200 k-points) on 4 vCPUs (Intel Xeon).", "Our DFT code, r²SCAN single point with band energies, 3 runs (8 atoms): from 6 s (5×5×5 k-mesh, bands at 4 k-points) to 12 s (147 k-points, bands at 70 k-points) on 4 vCPUs, summing to 28 s.", "Our DFT code, HSE06 single point with band energies (8 atoms, 75 k-points, bands at 1 k-point): 58 s on 16 vCPUs (Intel Xeon).", "Our DFT code, r²SCAN DFPT Γ-point phonons, permittivity and Born charges with their ground state (8 atoms, 147 k-points, further k-points of its own for the field's response): 62 s on 16 vCPUs (AMD EPYC).", "pydefect, finite-size charge corrections, 44 runs: 2 to 4 s each on 4 vCPUs, summing to 1.9 min.", "Our DFT code, HSE06 single point of the perfect supercell for the step to the valence-band top (48 atoms, 1 k-point): 25 s on 16 vCPUs (Intel Xeon).", "Our DFT code, HSE06 single point with band edges for the step to the valence-band top (8 atoms, 125 k-points): 25 s on 16 vCPUs (Intel Xeon).", "Its runs, timed or not, include those on the perfect crystal, and the semilocal search for the defect's structures."]}}